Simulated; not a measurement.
{"formula": "La4ReBr5", "space_group": "C2/m", "property": "optical response and colour of a metal", "method": {"name": "r²SCAN+rVV10", "program": "dft", "known_error": "In our tests on 21 metals, its reflectance near 633 nm missed the measured one by 4 percentage points in the median, but by 19 to 28 in copper, TiN and AuAl₂, and in an earlier test by 38 in VN."}, "notes": ["The spectrum is that of independent particles, without local fields or spin–orbit coupling. The free electrons' damping isn't calculated, but taken as 0.1 eV. The transitions between bands are smeared by 0.1 eV, and their lifetimes, which would smooth peaks and dips, are left out.", "A reflectance is a flat surface's at normal incidence, and the colour is that of its mirror reflection in daylight. They and ε are means over polarisations. The film is free-standing and has that mean ε, and the sunlight is AM1.5G. The sphere is far smaller than the wavelength, and a value for a range is a mean over photon energy. The dip is the lowest clear local minimum from 390 to 750 nm, and its place is only rough.", "The lowest plasmon is taken as the first energy at which ε₁ rises through zero with an ε₂ under 2, or under 5 if that zero is sharp. The strongest peak of energy loss can lie far higher."], "values": {"unscreened_plasma_energy_of_free_electrons_eV": 1.01, "least_unscreened_plasma_energy_over_polarisations_eV": 0.28, "polarisation_of_plasmon_and_onset": "in the direction in which the crystal conducts best", "lowest_plasmon_eV": 0.82, "interband_onset_eV": null, "width_of_clear_window_above_plasmon_eV": 0.0, "reflectance_percent": {"450 nm": 33, "550 nm": 28, "633 nm": 30, "650 nm": 30}, "permittivity_at_633_nm": {"ε1": 8.1, "ε2": 5.2}, "dip_in_reflectance": {"wavelength_nm": 390, "reflectance_percent": 26}, "interband_ε2": {"0.5 eV": 4.0, "0.75 eV": 1.7, "1 eV": 1.6, "1.25 eV": 1.4, "1.5 eV": 2.0, "2 eV": 4.9, "3 eV": 6.2, "5 eV": 4.1}, "colour_CIELAB": {"L*": 60, "a*": 1, "b*": -6, "C*": 6}, "sunlight_absorbed_by_an_opaque_piece_percent": 73, "daylight_through_a_10_nm_film_percent": 58, "width_of_hyperbolic_range_eV": 0.45, "absorption_of_a_small_sphere_in_water_um2_per_um3": {"400 to 700 nm": 11, "700 to 1350 nm": 2.3}, "mean_interband_ε2_from_800_to_2500_nm": 1.9}, "structure": {"cell": {"a": 18.656, "b": 4.293, "c": 9.002, "beta": 108.35}, "sites": [["La", "4i", 0.1483, 0, 0.0771], ["La", "4i", 0.4898, 0, 0.7636], ["Re", "2a", 0, 0, 0], ["Br", "2c", 0, 0, 0.5], ["Br", "4i", 0.3181, 0, 0.6655], ["Br", "4i", 0.3347, 0, 0.1631]], "relaxed_in": "r²SCAN+rVV10", "starting_structure": "a calculated one from the Alexandria database"}, "ground_state": {"method": "r²SCAN+rVV10", "program": "dft", "energy_above_hull_meV_per_atom": 49, "magnetic_order": "none"}, "notes_on_the_results": {"notes": ["The free electrons' plasma energy is 1.01 eV (1.7 along b, 0.4 at 14° from a and 0.3 at 32° from c). The plasmon is given for light polarised in the direction in which the crystal conducts best. With the transitions between bands, the lowest plasmon lies at 0.82 eV, where that polarisation's ε₁ rises through zero and ε₂, with the free electrons' part, is 1.9.", "Up to 8 eV, the mean ε₂ of the transitions between bands has local peaks of 9.2 at 2.7 eV and 9.1 at 3.5 eV. For light polarised in the direction in which the crystal conducts best, the ε₂ of the transitions between bands is already over 1 at 0.3 eV, the lowest energy that is looked at, so no onset is given. It is over 1 at the plasmon, so no clear window, in which it would stay under 1, opens there.", "At 633 nm, depending on the polarisation, the reflectance runs from 28 to 32%, a contrast of 4 points.", "Between 0.5 and 5 eV, a small sphere of it in water absorbs with its most prominent peak at 0.72 eV, where its cross-section for each volume is 14 μm² per μm³ and ε is −3.1 + 1.8i for the polarisation that absorbs most. By 5 eV that cross-section has risen further, to 53. The sphere's plasmon needs ε₁ near −3.5 and a small ε₂.", "From 0.3 eV, the lowest energy that is looked at, to 0.75 eV the crystal is hyperbolic: ε₁ is negative for one polarisation and positive for another, and in both larger in size than ε₂. The loss matters least at 0.40 eV, where ε is −30 + 11i along b and 8.1 + 2.8i at 48° from c. Its upper end is set by the negative ε₁, and just beyond it ε is −1.6 + 1.7i along b.", "Its free electrons move almost only along one direction. Such a metal often opens a gap by a Peierls distortion, which needs a larger cell or less symmetry than the relaxation allows. r²SCAN+rVV10 misplaces the f levels of La, so the transitions from or to them are unreliable.", "The remaining notes are on the crystal's structure and ground state.", "Spin–orbit coupling takes the ground state's density of states at the Fermi level from 0.48 to 0.35 per eV per atom."]}, "run_times": {"this_property": ["r²SCAN+rVV10 single point with independent-particle optics (10 atoms, 200 k-points, 100-point k-mesh for the optics, 192 bands, k·p interpolation between the k-points): 70 s on 16 vCPUs (AMD EPYC)."]}}